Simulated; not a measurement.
{"formula": "YCu", "space_group": "Pnma", "property": "surface energy and work function", "of": {"face": "(0 0 1)", "termination": "YCu, with YCu at 1.36 Å beneath it as cut"}, "method": {"name": "r²SCAN on a slab", "program": "dft", "known_error": "In our r²SCAN tests, work functions were 0.2 eV too low on average and up to 0.7 (37 faces of 16 crystals), and five elements' mean surface energies within 21% of measurement; compounds' are untested."}, "notes": ["The surface stress is rough: in our test on one face of a metal, it went from 0.8 to 1.9 N/m with the mesh and the thickness.", "The cut breaks 24.8 Y–Cu (2.83 to 3.01 Å) and 12.4 Y–Y (3.62 Å) bonds per nm², for the two new faces together.", "The slab is bare and stoichiometric. A learned potential (PET-OMat) chose its cut and starting positions, from which r²SCAN relaxed it. A reconstruction may have been missed, and no other thickness was tried."], "structure": {"cell": {"a": 7.193, "b": 4.476, "c": 5.338}, "sites": [["Y", "4c", 0.1815, 0.25, 0.133], ["Cu", "4c", 0.031, 0.25, 0.6223]], "relaxed_in": "r²SCAN", "starting_structure": "a calculated one from the Open Quantum Materials Database", "slab": {"atoms": 24, "thickness_A": 16.0, "surface_cell": {"a": 4.48, "b": 7.19, "gamma": 90.0}}}, "values": {"surface_energy_J_per_m2": 1.3, "work_function_eV": 3.15, "tensile_surface_stress_averaged_over_directions_N_per_m": 1.0, "outer_atoms_move_out_from_slab_middle_A": {"Cu": -0.18, "Y": -0.11}}, "ground_state": {"method": "r²SCAN", "program": "dft", "energy_above_hull_meV_per_atom": 0, "magnetic_order": "none"}, "notes_on_the_results": {"notes": ["Another cut of this face gives 1.25 J/m²."]}, "run_times": {"this_property": ["The learned potential PET-OMat, first guess at the structure, which DFT may not use (8 atoms): 9 s on 4 vCPUs (AMD EPYC).", "The learned potential PET-OMat, screening and relaxations of candidate slabs, 3 runs (at most 112 atoms): from 33 s (1 face) to 2.7 min (14 faces) on 16 vCPUs, summing to 3.8 min.", "r²SCAN relaxation in a fixed cell, 4 runs (cell with vacuum): from 43 s (16 atoms, 63 k-points, 5 steps) to 69 s (40 atoms, 27 k-points, 5 steps) on 16 vCPUs (AMD EPYC), summing to 3.7 min.", "r²SCAN single point, 7 runs: from 15 s (8 atoms, 1,430 k-points) to 3.1 min (40 atoms, 52 k-points, cell with vacuum) on 16 vCPUs, summing to 6.9 min.", "Together these used 3.9 vCPU-hours.", "These runs were for 4 cuts of its faces together."]}}